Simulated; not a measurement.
{"formula": "Na2Cu2Se3", "space_group": "C2/m", "property": "relaxed structure and formation energy", "method": {"name": "r²SCAN", "program": "dft", "known_error": "On compounds other than oxides and halides in our tests, it missed measured formation enthalpies by 0.06 eV per atom and volumes by 1.6% on average. Its competing phases and elements may have used any of our builds. Put on one zero, their energies agreed within 0.13 meV per atom in nine of ten, but about one magnetic run in fifty ended in another state."}, "notes": ["A learned potential took the relaxation's first steps, and DFT finished it. No distortion of lower symmetry was looked for, except any that an order of spins or orbitals brings, so the crystal may be unstable against one.", "The hull is built from a list of measured and predicted phases of these elements, in the same method. Most of those were relaxed by a learned potential and then loosely by DFT, which in a few left the potential's cell as it was.", "In our tests the cohesive energies of 22 transition metals missed by 0.4 eV per atom on average, and a compound carries its elements' errors in proportion.", "The states at the Fermi level are averaged over about 0.1 eV.", "A label such as Na1 counts that element's sites, in the structure's order.", "The formation energy is relative to bcc Na, fcc Cu and trigonal Se.", "Our list of phases has no other structure of this formula, so none was compared."], "structure": {"cell": {"a": 15.761, "b": 3.957, "c": 11.275, "beta": 124.85}, "sites": [["Na", "4i", 0.1146, 0, 0.4631], ["Na", "4i", 0.2323, 0, 0.836], ["Cu", "4i", 0.0823, 0, 0.154], ["Cu", "4i", 0.4747, 0, 0.1873], ["Se", "4i", 0.1082, 0, 0.9575], ["Se", "4i", 0.3393, 0, 0.6979], ["Se", "4i", 0.4346, 0, 0.368]], "relaxed_in": "r²SCAN", "before_relaxation": {"source": "a calculated one from the Alexandria database", "space_group": "C2/m", "cell": {"a": 15.985, "b": 3.989, "c": 11.412, "beta": 125.03}, "sites": [["Na", "4i", 0.1139, 0, 0.4612], ["Na", "4i", 0.2318, 0, 0.8362], ["Cu", "4i", 0.0828, 0, 0.1541], ["Cu", "4i", 0.4768, 0, 0.1878], ["Se", "4i", 0.1071, 0, 0.9566], ["Se", "4i", 0.3377, 0, 0.698], ["Se", "4i", 0.4364, 0, 0.3671]]}}, "values": {"formation_energy_eV_per_atom": -0.669, "energy_above_hull_meV_per_atom": 21, "cohesive_energy_eV_per_atom": 3.17, "band_gap_eV": 0.0, "states_at_fermi_level_per_eV_per_atom": 0.53, "unenhanced_sommerfeld_coefficient_mJ_per_K2_per_mol_of_atoms": 1.26, "density_g_per_cm3": 4.72, "volume_Å3_per_atom": 20.61, "magnetic_order": "none", "dimensions_of_bonding": 3, "is_polar": false, "nearest_neighbours_Å": {"Cu–Se": 2.42, "Na–Se": 2.88}, "neighbours": {"Na1": "7 Se at 2.97 to 3.14 Å", "Na2": "6 Se at 2.88 to 3.03 Å [NaSe₆ octahedron, angles 81 to 98°]", "Cu1": "4 Se (2 at 2.42, 1 at 2.47 and 1 at 2.51 Å) and 3 Cu (2 at 2.77 and 1 at 2.91 Å) [CuSe₄ tetrahedron]", "Cu2": "4 Se (2 at 2.42, 1 at 2.44 and 1 at 2.45 Å) and 2 Cu at 2.77 Å [CuSe₄ tetrahedron, angles 105 to 112°]", "Se1": "4 Cu (2 at 2.42, 1 at 2.47 and 1 at 2.51 Å) and 3 Na (1 at 2.96 and 2 at 2.99 Å)", "Se2": "3 Cu (2 at 2.42 and 1 at 2.44 Å) and 4 Na (1 at 2.88, 1 at 2.97 and 2 at 3.04 Å)", "Se3": "1 Cu at 2.45 Å, 1 Se at 2.47 Å (Cu–Se–Se 125°) and 6 Na (2 at 3.03, 2 at 3.10 and 2 at 3.14 Å)"}, "shortest_distances_of_other_pairs_Å": {"Na–Cu": 3.22, "Na–Na": 3.49}, "lowest_mixture_of_other_formulas": [{"formula": "Na3Cu4Se4", "space_group": "Pbam", "share_of_atoms": 0.786, "formation_energy_eV_per_atom": -0.692, "structure_is_by_analogy": true}, {"formula": "NaSe2", "space_group": "I-42d", "share_of_atoms": 0.214, "formation_energy_eV_per_atom": -0.685, "structure_is_from": "the Materials Project"}], "energy_above_that_mixture_meV_per_atom": 21}, "notes_on_the_results": {"notes": ["Through its 7 Se, Na1 shares faces with 4 Na, edges with 5 Na and 3 Cu, and corners with 6 Na and 7 Cu. Through its 6 Se, Na2 shares a face with 1 Na, edges with 5 Na and 5 Cu, and corners with 6 Na (Na–Se–Na 118 to 154°) and 7 Cu. Through its 4 Se, Cu1 shares edges with 3 Na and 3 Cu, and corners with 8 Na and 4 Cu (Cu–Se–Cu 108 to 109°). Through its 4 Se, Cu2 shares edges with 5 Na and 2 Cu, and corners with 6 Na and 4 Cu (Cu–Se–Cu 108 to 110°).", "The relaxed crystal is itself among the listed phases, one from Alexandria.", "No lower state came from starting with parallel or opposed spins."]}, "run_times": {"relaxation_and_ground_state": ["The learned potential PET-MAD, first guess at the structure, which DFT may not use (14 atoms): 16 s on 4 vCPUs (Intel Xeon).", "r²SCAN single point, 2 runs (14 atoms): 34 s (120 k-points, light settings) and 42 s (36 k-points, spin-polarised) on 4 vCPUs (Intel Xeon).", "r²SCAN single point, 11 runs: from 10 s (14 atoms, 160 k-points, light settings) to 55 s (28 atoms, 72 k-points, spin-polarised, light settings) on 16 vCPUs (Intel Xeon), summing to 4.5 min.", "r²SCAN relaxation (14 atoms, 144 k-points, 7 steps): 28 s on 16 vCPUs (Intel Xeon).", "r²SCAN single point with band energies (14 atoms, 180 k-points, bands at 225 k-points): 48 s on 16 vCPUs (Intel Xeon).", "Together these used 99 vCPU-minutes."]}}